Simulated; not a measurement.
{"material": "amorphous SiO₂/largely crystalline HfO₂ with an oxide layer of 75% Zr and 25% Dy", "family": "dipole layers between amorphous silica and largely crystalline hafnia", "design": {"dopant": "Dy", "codopant": "Zr", "share": 75}, "added_cations_1e14_per_cm2": {"Dy": 1.81, "Zr": 5.44}, "method": "Learned potentials made this structure. NEP89 quenched the two films, and PET-MAD relaxed them, and then, with every mass set to 25 u, melted the middle of the stack at 5000 K, held it at 3200 K for 4.5 ps, cooled it to 1400 K in 9 ps and then to 100 K, and relaxed it. r²SCAN in our DFT code at 500 eV (PAW, Γ point, dipole correction) then relaxed it for up to 12 steps, towards 0.12 eV/Å. Atoms tagged 0 stayed where the potentials put them, and those tagged 2 moved as one body. The undoped stacks' and crystalline oxides' values were calculated beforehand in our DFT code, with the same PAW files. A threshold shift is the vacuum step of a blank, which is the same stack with a layer of HfO₂, less this stack's. The learned potential is poor for open 4f shells, so it melted Y in place of Dy, and only the DFT relaxation tells the two apart. There Dy is trivalent, with its 4f electrons held in the core, so their levels are left out of the gap.", "check_against_measurements": "This method missed its check: for six elements, differences between mean shifts were 0.32 V off, where 0.25 was allowed and predicting no change gives 0.44. That supports a large change's direction, and not its size. The other quantities are unchecked. Measured with Dy alone, in other stacks: about −0.25 V from a 1 nm cap, of which an unknown share reached the interface (Van Elshocht et al., Journal of Vacuum Science and Technology B 27, 209, 2009). No measured shift was compared for Zr.", "limits": "There is no silicon channel, gate metal or fixed charge, and the layer was put at the interface by hand. The potentials have no explicit long-range electrostatics. PET-MAD's energies favour large dipoles more than r²SCAN's do, so it probably exaggerates differences between layers. The slab's free faces can set its gap. The melt's height is fixed by an assumed volume for each oxide, which the added thickness mostly repeats.", "note": "This is one small glass. Its step scatters from glass to glass by 0.6 to 1.2 V, depending on the layer, so only the mean of many is a prediction. A state's shares are as our DFT code divides it among the atoms, and another division would give other shares.", "caution": "Some of these results are doubtful; see the notes after them.", "zero_of_the_shifts": "The blank only adds HfO₂ to HfO₂, which should shift nothing, yet its vacuum step lies 0.26 ± 0.05 V from that of the stack with no layer, for an unknown cause. So the zero of these shifts is unsure by about that much, and those from the blank were mostly more negative than the measured ones. This layer's mean shift is negative from the blank and positive from the stack with no layer, so the calculation doesn't show which way it moves a threshold.", "threshold_shift_of_all_cells_V": {"mean": -0.199, "standard_error": 0.063, "cells": 128, "mean_from_the_stack_with_no_layer": 0.065}, "r2SCAN": {"vacuum_step_hafnia_less_silica_eV": -1.969, "slab_gap_eV": 4.162, "highest_filled_state_shares": {"O": 0.95, "Si": 0.02, "Hf": 0.01, "Dy": 0.01, "Zr": 0.02}, "lowest_empty_state_shares": {"O": 0.38, "Si": 0.0, "Hf": 0.2, "Dy": 0.04, "Zr": 0.37}, "threshold_shift_V": 0.867, "largest_force_left_eV_per_angstrom": 0.111, "dopants": {"Dy": {"effective_coordination_number": 5.06, "oxygen_bond_angstrom": 2.261, "share_of_its_oxygens_on_Si": 0.45, "share_of_its_oxygens_on_Hf": 0.45}, "Zr": {"effective_coordination_number": 4.9, "oxygen_bond_angstrom": 2.066, "share_of_its_oxygens_on_Si": 0.36, "share_of_its_oxygens_on_Hf": 0.52}}, "Si_O_Si_bridges": 42, "oxygens_on_one_Si": 12, "O_O_bonds": 0}, "structure_from_the_learned_potentials": {"cell_angstrom": [10.5, 10.5, 29.0], "elements": "O Si O Si O O Si Si O Si O Si O O O O Si O O O O Si Si O O O Si O O O O O Si O O O O Si O O O O Si O O Si Si Si O O O Si O O Si O O O O O O Si Si O O O O O Si Si Si Si O O O O O Hf O Hf O Hf O O O O Hf O O O Hf O O O Hf Hf O O O O O Hf O O O Hf O O O O O Hf Hf Hf Hf Hf Hf O O Hf O O O O Hf Hf O Hf O O Hf O Hf O O O O Hf Hf Hf O O O O Dy Zr Zr O O O O Zr O Zr O O O O Zr O O O O Zr O O Dy", "tags": "11000111100000111010100001100110101010001001010000001100100111111111110012121112111122121221121111122122122212211212212221221212222211112212121111111111111111111111111", "positions_angstrom": [[1.157, 2.993, 15.044], [7.282, 2.325, 11.121], [5.775, 4.204, 5.433], [0.482, 7.724, 6.076], [7.397, 4.171, 7.443], [2.598, 3.784, 9.945], [5.8, 10.368, 10.909], [0.895, 9.073, 11.773], [7.32, 3.755, 11.909], [7.151, 4.893, 5.996], [1.87, 5.605, 8.312], [2.647, 4.184, 8.322], [4.549, 8.046, 6.334], [10.038, 4.964, 7.308], [7.106, 2.659, 9.546], [5.943, 5.784, 10.855], [5.822, 6.966, 9.791], [0.224, 9.252, 5.532], [7.261, 7.771, 9.759], [6.677, 8.81, 7.447], [4.825, 4.055, 12.599], [1.114, 0.074, 5.984], [10.056, 5.0, 5.676], [2.691, 8.866, 8.237], [0.391, 0.531, 7.353], [0.45, 5.407, 14.261], [1.645, 3.996, 11.286], [0.072, 7.45, 7.652], [1.223, 1.496, 5.203], [9.843, 5.927, 9.599], [0.485, 2.832, 11.272], [8.544, 4.627, 5.172], [3.403, 8.983, 9.766], [0.797, 4.043, 5.196], [2.218, 3.848, 12.797], [3.434, 2.932, 5.488], [6.933, 10.263, 9.726], [5.918, 7.465, 6.965], [4.088, 4.281, 7.586], [10.306, 6.548, 5.194], [9.076, 2.201, 16.325], [8.363, 1.619, 7.538], [0.286, 5.98, 8.332], [8.663, 1.649, 11.663], [2.669, 10.062, 6.038], [3.829, 1.509, 16.555], [9.507, 0.617, 8.16], [7.537, 9.067, 8.793], [5.611, 6.534, 8.258], [2.092, 7.518, 6.024], [8.942, 9.605, 8.265], [4.738, 3.371, 6.39], [1.086, 5.527, 11.308], [10.002, 1.205, 9.546], [7.131, 2.637, 7.927], [1.788, 3.089, 7.45], [9.018, 5.985, 12.054], [5.706, 2.26, 7.16], [6.842, 6.506, 6.028], [5.239, 0.673, 16.747], [4.359, 10.276, 10.12], [10.178, 1.438, 11.105], [6.132, 4.872, 12.159], [4.441, 7.769, 10.094], [6.558, 5.576, 13.569], [2.236, 9.024, 10.867], [6.05, 9.285, 12.116], [7.352, 5.457, 18.174], [1.677, 4.358, 14.263], [10.199, 6.388, 11.102], [1.808, 2.898, 5.812], [3.081, 8.616, 6.672], [3.72, 10.423, 18.608], [2.018, 9.024, 23.824], [9.017, 2.754, 19.462], [5.518, 9.022, 23.82], [5.881, 7.765, 15.352], [0.184, 6.7, 19.723], [8.898, 8.019, 19.915], [3.769, 2.624, 23.386], [0.203, 0.173, 17.994], [3.733, 1.542, 19.753], [5.515, 8.033, 19.969], [7.089, 8.075, 18.021], [3.771, 4.094, 21.995], [7.27, 4.093, 22.004], [5.586, 4.285, 18.276], [2.027, 6.581, 23.768], [4.055, 8.091, 17.854], [0.268, 4.097, 22.007], [7.268, 2.62, 23.39], [1.872, 8.127, 16.256], [5.679, 0.233, 20.119], [9.018, 6.58, 23.775], [3.834, 6.876, 19.688], [0.272, 1.478, 19.642], [10.447, 10.227, 15.235], [7.315, 10.322, 14.761], [1.972, 5.465, 20.143], [2.022, 3.773, 23.816], [7.272, 1.368, 21.804], [5.551, 9.499, 18.479], [3.777, 6.622, 21.81], [0.261, 1.371, 21.809], [8.637, 5.11, 16.049], [5.521, 5.211, 22.292], [0.266, 9.342, 22.01], [7.271, 6.62, 21.813], [0.303, 8.223, 18.418], [3.767, 9.342, 22.003], [9.016, 3.771, 23.824], [9.078, 3.848, 17.652], [1.959, 4.181, 18.526], [3.77, 7.873, 23.397], [2.048, 9.239, 18.096], [0.268, 7.876, 23.404], [9.018, 5.212, 22.3], [1.868, 0.253, 20.144], [5.52, 1.328, 23.756], [7.268, 7.872, 23.4], [3.767, 1.367, 21.804], [9.05, 0.25, 20.103], [7.27, 9.34, 22.006], [5.52, 6.578, 23.77], [9.055, 9.278, 18.383], [0.267, 2.624, 23.394], [5.47, 2.737, 19.716], [5.519, 10.456, 22.287], [0.27, 6.623, 21.818], [9.016, 9.024, 23.828], [2.017, 10.46, 22.293], [5.516, 3.77, 23.817], [7.288, 6.78, 19.753], [2.237, 8.002, 19.74], [3.687, 2.671, 17.801], [9.007, 5.554, 20.224], [2.017, 1.332, 23.761], [9.017, 10.46, 22.294], [7.298, 1.628, 19.606], [2.021, 5.213, 22.294], [2.057, 2.772, 19.918], [9.014, 1.329, 23.767], [7.412, 0.196, 18.063], [5.526, 5.433, 20.035], [8.788, 4.944, 13.807], [0.181, 8.309, 15.082], [7.58, 6.837, 16.329], [10.392, 8.009, 11.071], [0.558, 2.767, 17.84], [0.342, 0.122, 11.786], [1.056, 8.56, 13.3], [7.155, 1.392, 16.013], [0.226, 5.245, 18.204], [6.906, 8.669, 13.853], [9.12, 8.151, 16.618], [5.463, 5.11, 16.308], [3.621, 5.415, 18.131], [6.045, 1.357, 11.532], [5.004, 3.936, 14.584], [2.448, 0.635, 16.54], [8.475, 7.466, 14.367], [3.999, 2.347, 15.203], [3.029, 5.025, 14.984], [0.533, 1.426, 16.102], [6.712, 2.862, 14.832], [7.058, 2.889, 17.765], [3.857, 6.758, 16.122]]}, "structure_after_r2SCAN": {"cell_angstrom": [10.5, 10.5, 29.0], "elements": "O Si O Si O O Si Si O Si O Si O O O O Si O O O O Si Si O O O Si O O O O O Si O O O O Si O O O O Si O O Si Si Si O O O Si O O Si O O O O O O Si Si O O O O O Si Si Si Si O O O O O Hf O Hf O Hf O O O O Hf O O O Hf O O O Hf Hf O O O O O Hf O O O Hf O O O O O Hf Hf Hf Hf Hf Hf O O Hf O O O O Hf Hf O Hf O O Hf O Hf O O O O Hf Hf Hf O O O O Dy Zr Zr O O O O Zr O Zr O O O O Zr O O O O Zr O O Dy", "tags": "11000111100000111010100001100110101010001001010000001100100111111111110012121112111122121221121111122122122212211212212221221212222211112212121111111111111111111111111", "positions_angstrom": [[1.033, 3.111, 14.968], [7.268, 2.36, 11.11], [5.775, 4.204, 5.433], [0.482, 7.724, 6.076], [7.397, 4.171, 7.443], [2.579, 3.794, 9.946], [5.761, 10.431, 10.841], [0.868, 9.108, 11.723], [7.295, 3.787, 11.907], [7.151, 4.893, 5.996], [1.87, 5.605, 8.312], [2.647, 4.184, 8.322], [4.549, 8.046, 6.334], [10.038, 4.964, 7.308], [7.112, 2.689, 9.542], [5.932, 5.816, 10.83], [5.815, 7.001, 9.777], [0.224, 9.252, 5.532], [7.262, 7.788, 9.769], [6.677, 8.81, 7.447], [4.773, 4.129, 12.536], [1.114, 0.074, 5.984], [10.056, 5.0, 5.676], [2.691, 8.866, 8.237], [0.391, 0.531, 7.353], [0.369, 5.527, 14.219], [1.618, 4.047, 11.27], [0.072, 7.45, 7.652], [1.223, 1.496, 5.203], [9.811, 5.925, 9.58], [0.455, 2.878, 11.29], [8.544, 4.627, 5.172], [3.391, 9.019, 9.749], [0.797, 4.043, 5.196], [2.182, 3.948, 12.786], [3.434, 2.932, 5.488], [6.911, 10.288, 9.685], [5.918, 7.465, 6.965], [4.088, 4.281, 7.586], [10.306, 6.548, 5.194], [8.976, 2.332, 16.23], [8.363, 1.619, 7.538], [0.286, 5.98, 8.332], [8.645, 1.682, 11.661], [2.669, 10.062, 6.038], [3.72, 1.66, 16.458], [9.507, 0.617, 8.16], [7.537, 9.067, 8.793], [5.611, 6.534, 8.258], [2.092, 7.518, 6.024], [8.942, 9.605, 8.265], [4.738, 3.371, 6.39], [1.064, 5.582, 11.271], [9.99, 1.249, 9.533], [7.131, 2.637, 7.927], [1.788, 3.089, 7.45], [9.004, 6.061, 12.041], [5.706, 2.26, 7.16], [6.842, 6.506, 6.028], [5.13, 0.825, 16.654], [4.324, 10.338, 10.058], [10.159, 1.482, 11.089], [6.108, 4.913, 12.126], [4.444, 7.818, 10.082], [6.525, 5.616, 13.536], [2.246, 9.056, 10.877], [5.978, 9.348, 12.043], [7.282, 5.591, 18.082], [1.593, 4.475, 14.227], [10.173, 6.436, 11.065], [1.808, 2.898, 5.812], [3.081, 8.616, 6.672], [3.644, 10.585, 18.55], [1.921, 9.212, 23.704], [8.925, 2.927, 19.368], [5.421, 9.21, 23.7], [5.746, 7.871, 15.237], [0.094, 6.885, 19.606], [8.787, 8.193, 19.776], [3.672, 2.813, 23.266], [0.055, 0.368, 17.877], [3.644, 1.734, 19.639], [5.42, 8.214, 19.877], [6.953, 8.209, 17.88], [3.674, 4.282, 21.875], [7.173, 4.281, 21.884], [5.508, 4.443, 18.168], [1.93, 6.769, 23.648], [3.96, 8.266, 17.755], [0.171, 4.285, 21.887], [7.171, 2.808, 23.27], [1.779, 8.247, 16.189], [5.606, 0.414, 20.009], [8.921, 6.768, 23.655], [3.747, 7.048, 19.568], [0.169, 1.656, 19.524], [10.358, 10.306, 15.172], [7.242, 10.412, 14.742], [1.882, 5.639, 20.023], [1.925, 3.961, 23.696], [7.175, 1.556, 21.684], [5.46, 9.662, 18.383], [3.68, 6.811, 21.689], [0.164, 1.559, 21.689], [8.536, 5.213, 15.946], [5.424, 5.4, 22.172], [0.169, 9.531, 21.89], [7.174, 6.809, 21.693], [0.234, 8.451, 18.361], [3.67, 9.53, 21.883], [8.919, 3.96, 23.704], [8.994, 3.996, 17.551], [1.863, 4.364, 18.406], [3.673, 8.062, 23.276], [1.983, 9.419, 18.008], [0.171, 8.064, 23.283], [8.921, 5.401, 22.179], [1.753, 0.42, 20.009], [5.422, 1.517, 23.636], [7.171, 8.061, 23.28], [3.67, 1.556, 21.684], [8.949, 0.425, 19.995], [7.173, 9.528, 21.885], [5.423, 6.766, 23.649], [8.957, 9.429, 18.237], [0.17, 2.813, 23.274], [5.372, 2.916, 19.618], [5.422, 10.644, 22.166], [0.173, 6.811, 21.698], [8.919, 9.212, 23.708], [1.92, 10.648, 22.172], [5.419, 3.959, 23.696], [7.191, 6.949, 19.629], [2.158, 8.172, 19.65], [3.606, 2.833, 17.688], [8.917, 5.739, 20.111], [1.92, 1.521, 23.64], [8.92, 10.648, 22.173], [7.212, 1.792, 19.5], [1.924, 5.401, 22.174], [1.969, 2.954, 19.8], [8.917, 1.518, 23.647], [7.318, 0.346, 17.953], [5.429, 5.611, 19.916], [8.736, 4.943, 13.745], [0.085, 8.377, 15.027], [7.453, 6.922, 16.218], [10.381, 8.055, 10.984], [0.458, 2.943, 17.739], [0.318, 0.155, 11.75], [0.977, 8.589, 13.251], [7.06, 1.509, 15.938], [0.134, 5.431, 18.092], [6.813, 8.783, 13.792], [9.057, 8.164, 16.583], [5.405, 5.279, 16.216], [3.532, 5.586, 18.008], [6.015, 1.406, 11.493], [4.902, 4.068, 14.519], [2.345, 0.771, 16.493], [8.358, 7.594, 14.313], [3.864, 2.478, 15.094], [2.934, 5.14, 14.953], [0.408, 1.528, 16.018], [6.587, 2.969, 14.769], [6.971, 3.037, 17.677], [3.751, 6.932, 16.025]]}, "notes_on_the_results": {"known_limit": "Where our DFT code holds a lanthanide's 4f shell in the core, it uses pslibrary's PAW files with an added f projector. That projector was set by agreement with VASP, so a repeat in VASP isn't wholly independent. "}, "run_times": ["melt and quench of 2 cells with the learned potential PET-MAD, 64 runs (167 atoms): 2,020 to 5,222 s each on 4 vCPUs (AMD EPYC, Intel Xeon).", "r²SCAN relaxation in our DFT code, 128 runs (167 atoms): 122 to 805 s each on 16 vCPUs (AMD EPYC, Intel Xeon).", "HSE06 single point in our DFT code, 4 runs (167 atoms): 458 to 646 s each on 16 vCPUs (AMD EPYC)."]}